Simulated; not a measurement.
{"formula": "NbNi2Si2", "space_group": "I4/mmm", "property": "relaxed structure and formation energy", "method": {"name": "r²SCAN", "program": "dft", "known_error": "On alloys and other crystals with few anions or none in our tests, it missed measured formation enthalpies by 0.05 eV per atom and volumes by 1.5% on average. Its competing phases and elements may have used any of our builds. Put on one zero, their energies agreed within 0.13 meV per atom in nine of ten, but about one magnetic run in fifty ended in another state."}, "notes": ["A learned potential took the relaxation's first steps, and DFT finished it. No distortion of lower symmetry was looked for, except any that an order of spins or orbitals brings, so the crystal may be unstable against one.", "The hull is built from a list of measured and predicted phases of these elements, in the same method. Most of those were relaxed by a learned potential and then loosely by DFT, which in a few left the potential's cell as it was.", "In our tests the cohesive energies of 22 transition metals missed by 0.4 eV per atom on average, and a compound carries its elements' errors in proportion.", "The states at the Fermi level are averaged over about 0.1 eV.", "The formation energy is relative to bcc Nb, ferromagnetic fcc Ni and diamond Si.", "Our list of phases has no other structure of this formula, so none was compared."], "structure": {"cell": {"a": 3.584, "c": 9.935}, "sites": [["Nb", "2a", 0, 0, 0], ["Ni", "4d", 0, 0.5, 0.25], ["Si", "4e", 0, 0, 0.384]], "relaxed_in": "r²SCAN", "before_relaxation": {"source": "a calculated one from the Open Quantum Materials Database", "space_group": "I4/mmm", "cell": {"a": 3.604, "c": 9.998}, "sites": [["Nb", "2a", 0, 0, 0], ["Ni", "4d", 0, 0.5, 0.25], ["Si", "4e", 0, 0, 0.3845]]}}, "values": {"formation_energy_eV_per_atom": -0.6, "energy_above_hull_meV_per_atom": 44, "cohesive_energy_eV_per_atom": 5.61, "band_gap_eV": 0.0, "states_at_fermi_level_per_eV_per_atom": 0.5, "unenhanced_sommerfeld_coefficient_mJ_per_K2_per_mol_of_atoms": 1.17, "density_g_per_cm3": 6.94, "volume_Å3_per_atom": 12.76, "magnetic_order": "none", "dimensions_of_bonding": 3, "is_polar": false, "nearest_neighbours_Å": {"Ni–Si": 2.23, "Nb–Si": 2.78}, "neighbours": {"Nb": "8 Si at 2.78 Å and 8 Ni at 3.06 Å", "Ni": "4 Si at 2.23 Å, 4 Ni at 2.53 Å and 4 Nb at 3.06 Å [distorted cuboctahedron]", "Si": "4 Ni at 2.23 Å, 1 Si at 2.30 Å and 4 Nb at 2.78 Å"}, "shortest_distances_of_other_pairs_Å": {"Nb–Nb": 3.58}, "lowest_mixture_of_other_formulas": [{"formula": "NbNiSi", "space_group": "Pnma", "share_of_atoms": 0.6, "formation_energy_eV_per_atom": -0.756, "structure_is_from": "the Materials Project"}, {"formula": "NiSi", "space_group": "Pnma", "share_of_atoms": 0.4, "formation_energy_eV_per_atom": -0.475, "structure_is_from": "the Materials Project"}], "energy_above_that_mixture_meV_per_atom": 44}, "notes_on_the_results": {"notes": ["The relaxed crystal is itself among the listed phases, one from OQMD.", "No lower state came from starting with parallel or opposed spins. The first, coarse run had moments, which died in the relaxation."]}, "run_times": {"relaxation_and_ground_state": ["The learned potential PET-OMat, first guess at the structure, which DFT may not use (5 atoms): 6 s on 4 vCPUs (AMD EPYC).", "r²SCAN single point, 9 runs: from 5 s (5 atoms, 147 k-points, spin-polarised) to 19 s (10 atoms, 256 k-points, spin-polarised, light settings) on 4 vCPUs (Intel Xeon), summing to 91 s.", "r²SCAN single point (10 atoms, 288 k-points, spin-polarised, light settings): 10 s on 16 vCPUs (Intel Xeon).", "r²SCAN relaxation, 2 runs (5 atoms, 576 k-points, spin-polarised, 6 steps): 17 to 18 s each on 4 vCPUs (Intel Xeon).", "r²SCAN single point with band energies (5 atoms, 800 k-points, bands at 278 k-points): 12 s on 4 vCPUs (Intel Xeon).", "Together these used 12 vCPU-minutes."]}}